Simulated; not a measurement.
{"formula": "Ba3NiC4", "space_group": "C2/m", "property": "plasma frequency and Fermi velocity", "method": {"name": "r²SCAN", "program": "The DFT code and BoltzTraP2 26.3.1", "known_error": "In our tests on 28 metals, its plasma frequencies missed the measured ones by 13% in the median and were mostly too high, most of all in the magnets Fe and FeSn, at 1.7 and 2.6 times the measured."}, "notes": ["BoltzTraP2 interpolated the bands from 321 irreducible k-points. The sums over the Fermi surface are at 300 K, without spin–orbit coupling. The plasma frequency is Drude's, unscreened. All electrons are taken to have one mean free path λ, which isn't calculated. Correlations that make electrons heavier are left out."], "values": {"plasma_frequency_eV": 2.74, "rms_fermi_velocity_1e5_m_per_s": 3.85, "resistivity_times_mean_free_path_1e-16_ohm_m2": 27.6, "lowest_plasma_frequency_eV": 2.12, "highest_plasma_frequency_eV": 3.25, "resistivity_times_mean_free_path_along_best_axis_1e-16_ohm_m2": 18.9, "resistivity_times_mean_free_path_along_worst_axis_1e-16_ohm_m2": 44.4}, "structure": {"cell": {"a": 16.906, "b": 4.091, "c": 4.941, "beta": 99.44}, "sites": [["Ba", "2a", 0, 0, 0], ["Ba", "4i", 0.1722, 0, 0.717], ["Ni", "2d", 0, 0.5, 0.5], ["C", "4i", 0.3475, 0, 0.7716], ["C", "4i", 0.4097, 0, 0.6498]], "relaxed_in": "r²SCAN", "starting_structure": "a calculated one from the Alexandria database"}, "ground_state": {"method": "r²SCAN", "program": "dft", "energy_above_hull_meV_per_atom": 19, "magnetic_order": "none"}, "notes_on_the_results": {"notes": ["The plasma frequency is 3.25 eV at 30° from c, 2.74 along b and 2.12 at 23° from [101], with a root mean square of 2.74. On their own k-mesh, these sums have 0.41 states per eV and atom at the Fermi level.", "The resistivity times λ is 18.9 × 10⁻¹⁶ Ω m² at 27° from [10−1], 29.9 along b and 44.4 at 31° from [101], with a harmonic mean of 27.6."]}, "run_times": {"this_property": ["r²SCAN single point with band energies, 3 runs (8 atoms, 280 k-points): from 8 s (bands at 137 k-points) to 11 s (bands at 321 k-points) on 16 vCPUs (AMD EPYC), summing to 28 s.", "BoltzTraP2, band interpolation and Boltzmann transport, 2 runs (8 atoms, 2 bands): 2 s (137 irreducible k-points) and 3 s (321 irreducible k-points) on 4 vCPUs (AMD EPYC).", "Together these used 7.8 vCPU-minutes."]}}